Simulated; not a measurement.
{"formula": "CeYGeCl2", "space_group": "P3m1", "property": "band gap", "method": {"name": "HSE06, without phonons or spin–orbit coupling", "program": "dft", "known_error": "We have no test on such magnets, and in our tests on 44 magnetic insulators of 3d metals HSE06 missed the measured gap by 0.7 eV on average."}, "notes": ["Whether the gap is direct is judged in the zone of the magnetic cell, which is 4 times as large as the crystal's primitive cell and folds its bands.", "The remaining notes are on the crystal's structure and ground state.", "r²SCAN leaves the 4f electron of trivalent Ce at the Fermi level, which can make an insulator a metal. A partly filled 4f shell has several states in r²SCAN, and a calculation can end in one that is up to 0.1 eV per atom above the lowest.", "r²SCAN+rVV10 can choose the wrong magnetic order, or give one to a crystal that really has none."], "caution": "The crystal's structure or ground state is in some doubt; see the notes after the results.", "values": {"band_gap_eV": 0.54, "gap_type": "indirect", "least_direct_gap_eV": 0.57}, "structure": {"cell": {"a": 4.193, "c": 9.079}, "sites": [["Ce", "1a", 0, 0, 0], ["Y", "1b", "1/3", "2/3", 0.3641], ["Ge", "1c", "2/3", "1/3", 0.1882], ["Cl", "1a", 0, 0, 0.5267], ["Cl", "1b", "1/3", "2/3", 0.823]], "relaxed_in": "r²SCAN+rVV10", "starting_structure": "a calculated one from the Open Quantum Materials Database"}, "ground_state": {"method": "r²SCAN+rVV10", "program": "dft", "energy_above_hull_meV_per_atom": 18, "band_gap_eV": 0.12, "magnetic_order": "antiferromagnetic", "kind_of_order_is_decided_in_this_method": false}, "notes_on_the_results": {"notes": ["The moments change markedly in HSE06: one on Ce is 0.99 μB and has turned over, against 1.01 μB in r²SCAN+rVV10.", "The remaining notes are on the crystal's structure and ground state.", "One compound that might be among its lowest competing phases, CeY₄Ge₄ (structure by analogy, space group P2_12_12_1, with 36 atoms in its primitive cell), went uncalculated, so the energy above the hull may be too low.", "The magnetic order is undecided, since the lowest states are too close to rank with confidence."]}, "run_times": {"this_property": ["HSE06 single point with band energies, 2 runs (20 atoms, 18 k-points, bands at 5 k-points, spin-polarised): 12 to 16 min each on 16 vCPUs.", "HSE06 single point with band energies (20 atoms, 18 k-points, bands at 5 k-points, spin-polarised): 6.9 min on 32 vCPUs (AMD EPYC).", "PBEsol+U single point, with its SCF unconverged (20 atoms, 6 k-points, spin-polarised): 8.8 min on 4 vCPUs (Intel Xeon).", "PBEsol+U single point, 2 runs (20 atoms, 6 k-points, spin-polarised): 49 to 57 s each on 4 vCPUs (Intel Xeon).", "PBEsol+U search for the lowest filling of the orbitals (20 atoms, 6 k-points, spin-polarised, light settings): 2.4 min on 4 vCPUs (Intel Xeon).", "Together these used 12 vCPU-hours."]}}